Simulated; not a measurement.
{"series": "dissociative adsorption, as the site changes (reaction: In(CH₃)₃(g) → In(CH₃)₂* + CH₃*; crystal: GaAs; face: (001)-β2(2×4); cover of the other sites: none)", "what_changes": "the site", "about": "These values are gathered from the members' own records, and the series may have further members that aren't given here. A pair of members is compared in the methods that have both. The methods disagree on it if two put it in opposite orders, each by more than any stated margin, and it's otherwise too close to tell if one is within that margin. Signs are counted likewise. A percentage is null where the mean size is within the margin. Agreement between methods doesn't show that they're right.", "quantities": [{"quantity": "the adsorption energy, in eV", "methods_and_checks": ["Plane-wave PAW DFT on slabs in the DFT code, with no zero-point terms. A learned potential proposed the structures, r²SCAN+rVV10 converged them, and any other method is a single point on those. This sort of step missed our check against measurements. Against 3 measured activation energies of hydrides' and HCl's sticking on Si(001) and Ge(001), with zero-point terms added and the lowest of our mechanisms for each, r²SCAN+rVV10 was off by 0.33 eV on average (98% of their mean size), and too low in each. On the same structures the error was 0.26 eV (77%) in HSE06-D3(BJ), 0.21 eV (62%) in rev-vdW-DF2, 0.19 eV (57%) in RPBE. An apparent activation energy of sticking is only a rough measure of the saddle's energy from the gas. RPBE has no dispersion term, so can put a state that dispersion binds, as it does a large adsorbed molecule, far too high. The methods' agreement is therefore also counted without it."], "members": [{"member": "at a threefold atom at the trench's edge and the dimer atom that it bears (bare Ga and bare As)", "r²SCAN+rVV10": -0.71, "HSE06-D3(BJ)": -0.86, "rev-vdW-DF2": -0.58, "RPBE": 0.2, "ωB97M-V": -0.75}, {"member": "at the two atoms of one dimer (bare As and bare As)", "r²SCAN+rVV10": -0.71, "HSE06-D3(BJ)": -0.86, "rev-vdW-DF2": -0.58, "RPBE": 0.21}], "agreement": {"margin": 0.03, "all methods but RPBE": {"on_each_member's_sign": {"agree": 2, "disagree": 0}, "on_each_pair's_order": {"agree": 0, "disagree": 0, "too_close_to_tell": 1}}, "all methods": {"on_each_member's_sign": {"agree": 0, "disagree": 2}, "on_each_pair's_order": {"agree": 0, "disagree": 0, "too_close_to_tell": 1}}, "HSE06-D3(BJ) against r²SCAN+rVV10": {"on_each_member's_sign": {"agree": 2, "disagree": 0}, "on_each_pair's_order": {"agree": 0, "disagree": 0, "too_close_to_tell": 1}, "mean_difference": -0.15, "mean_absolute_difference_as_percent_of_the_mean_size": 21.1, "mean_absolute_difference_in_changes_between_members_as_percent_of_their_mean_size": null}, "rev-vdW-DF2 against r²SCAN+rVV10": {"on_each_member's_sign": {"agree": 2, "disagree": 0}, "on_each_pair's_order": {"agree": 0, "disagree": 0, "too_close_to_tell": 1}, "mean_difference": 0.13, "mean_absolute_difference_as_percent_of_the_mean_size": 18.3, "mean_absolute_difference_in_changes_between_members_as_percent_of_their_mean_size": null}, "RPBE against r²SCAN+rVV10": {"on_each_member's_sign": {"agree": 0, "disagree": 2}, "on_each_pair's_order": {"agree": 0, "disagree": 0, "too_close_to_tell": 1}, "mean_difference": 0.915, "mean_absolute_difference_as_percent_of_the_mean_size": 128.9, "mean_absolute_difference_in_changes_between_members_as_percent_of_their_mean_size": null}}}, {"quantity": "the reaction energy, in eV", "methods_and_checks": ["Plane-wave PAW DFT on slabs in the DFT code, with no zero-point terms. A learned potential proposed the structures, r²SCAN+rVV10 converged them, and any other method is a single point on those. This sort of step missed our check against measurements. Against 3 measured activation energies of hydrides' and HCl's sticking on Si(001) and Ge(001), with zero-point terms added and the lowest of our mechanisms for each, r²SCAN+rVV10 was off by 0.33 eV on average (98% of their mean size), and too low in each. On the same structures the error was 0.26 eV (77%) in HSE06-D3(BJ), 0.21 eV (62%) in rev-vdW-DF2, 0.19 eV (57%) in RPBE. An apparent activation energy of sticking is only a rough measure of the saddle's energy from the gas. RPBE has no dispersion term, so can put a state that dispersion binds, as it does a large adsorbed molecule, far too high. The methods' agreement is therefore also counted without it."], "members": [{"member": "at a threefold atom at the trench's edge and the dimer atom that it bears (bare Ga and bare As)", "r²SCAN+rVV10": -1.91, "HSE06-D3(BJ)": -2.1, "rev-vdW-DF2": -1.58, "RPBE": -0.72, "ωB97M-V": -1.89}, {"member": "at the two atoms of one dimer (bare As and bare As)", "r²SCAN+rVV10": -1.55, "HSE06-D3(BJ)": -1.75, "rev-vdW-DF2": -1.24, "RPBE": -0.37}], "agreement": {"margin": 0.03, "all methods but RPBE": {"on_each_member's_sign": {"agree": 2, "disagree": 0}, "on_each_pair's_order": {"agree": 1, "disagree": 0}}, "all methods": {"on_each_member's_sign": {"agree": 2, "disagree": 0}, "on_each_pair's_order": {"agree": 1, "disagree": 0}}, "HSE06-D3(BJ) against r²SCAN+rVV10": {"on_each_member's_sign": {"agree": 2, "disagree": 0}, "on_each_pair's_order": {"agree": 1, "disagree": 0}, "mean_difference": -0.195, "mean_absolute_difference_as_percent_of_the_mean_size": 11.3, "mean_absolute_difference_in_changes_between_members_as_percent_of_their_mean_size": 2.8}, "rev-vdW-DF2 against r²SCAN+rVV10": {"on_each_member's_sign": {"agree": 2, "disagree": 0}, "on_each_pair's_order": {"agree": 1, "disagree": 0}, "mean_difference": 0.32, "mean_absolute_difference_as_percent_of_the_mean_size": 18.5, "mean_absolute_difference_in_changes_between_members_as_percent_of_their_mean_size": 5.6}, "RPBE against r²SCAN+rVV10": {"on_each_member's_sign": {"agree": 2, "disagree": 0}, "on_each_pair's_order": {"agree": 1, "disagree": 0}, "mean_difference": 1.19, "mean_absolute_difference_as_percent_of_the_mean_size": 68.5, "mean_absolute_difference_in_changes_between_members_as_percent_of_their_mean_size": 2.8}}}]}